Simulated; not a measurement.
{"formula": "CeAsTe", "space_group": "I4/mmm", "property": "relaxed structure and formation energy", "method": {"name": "r²SCAN+rVV10", "program": "dft", "known_error": "On compounds with a large volume per atom in our tests, it missed measured formation enthalpies by 0.06 eV per atom and volumes by 1.7% on average. Its competing phases and elements may have used any of our builds. Put on one zero, their energies agreed within 0.13 meV per atom in nine of ten, but about one magnetic run in fifty ended in another state."}, "notes": ["A learned potential took the relaxation's first steps, and DFT finished it. No distortion of lower symmetry was looked for, except any that an order of spins or orbitals brings, so the crystal may be unstable against one.", "The values with spin–orbit coupling rest on a further run, with no atom moved and the spins started along c. All the others leave it out.", "The hull is built from a list of measured and predicted phases of these elements, in the same method. Most of those were relaxed by a learned potential and then loosely by DFT, which in a few left the potential's cell as it was.", "The states at the Fermi level are averaged over about 0.1 eV.", "The formation energy is relative to fcc Ce, grey As and trigonal Te.", "r²SCAN leaves the 4f electron of trivalent Ce at the Fermi level, which can make an insulator a metal. A partly filled 4f shell has several states in r²SCAN, and a calculation can end in one that is up to 0.1 eV per atom above the lowest.", "r²SCAN+rVV10 can give a metal moments that are too large, or that the real one lacks, and can choose the wrong order.", "The moment on Ce is the spin alone, without the orbital moment, which opposes the spin and is usually larger."], "values": {"formation_energy_eV_per_atom": -1.385, "energy_above_hull_meV_per_atom": 28, "cohesive_energy_eV_per_atom": 4.69, "band_gap_eV": 0.0, "states_at_fermi_level_per_eV_per_atom": 0.74, "unenhanced_sommerfeld_coefficient_mJ_per_K2_per_mol_of_atoms": 1.75, "density_g_per_cm3": 7.17, "volume_Å3_per_atom": 26.46, "magnetic_order": "antiferromagnetic", "kind_of_order_is_decided_in_this_method": true, "net_moment_μB_per_formula_unit": 0.0, "formation_energy_with_spin_orbit_eV_per_atom": -1.386, "band_gap_with_spin_orbit_eV": 0.0, "states_at_fermi_level_with_spin_orbit_per_eV_per_atom": 0.75, "dimensions_of_bonding": 3, "is_polar": false, "nearest_neighbours_Å": {"As–As": 2.97, "Ce–As": 3.07, "Ce–Te": 3.18}, "neighbours": {"Ce": "4 As at 3.07 Å and 5 Te (4 at 3.18 and 1 at 3.39 Å)", "As": "4 As at 2.97 Å and 4 Ce at 3.07 Å", "Te": "5 Ce (4 at 3.18 and 1 at 3.39 Å)"}, "lowest_mixture_of_other_formulas": [{"formula": "Ce2AsTe3", "space_group": "P-4m2", "share_of_atoms": 0.667, "formation_energy_eV_per_atom": -1.466, "structure_is_from": "Alexandria"}, {"formula": "CeAs2", "space_group": "Cc", "share_of_atoms": 0.333, "formation_energy_eV_per_atom": -1.153, "structure_is_by_analogy": true}], "energy_above_that_mixture_meV_per_atom": -23}, "structure": {"cell": {"a": 4.202, "c": 17.984}, "sites": [["Ce", "4e", 0, 0, 0.1245], ["As", "4c", 0, 0.5, 0], ["Te", "4e", 0, 0, 0.3132]], "relaxed_in": "r²SCAN+rVV10", "before_relaxation": {"source": "a guess, made by putting other elements into another crystal's structure, and relaxing or resizing it with learned potentials", "space_group": "I4/mmm", "cell": {"a": 4.241, "c": 17.98}, "sites": [["Ce", "4e", 0, 0, 0.1247], ["As", "4c", 0, 0.5, 0], ["Te", "4e", 0, 0, 0.3139]]}}, "notes_on_the_results": {"notes": ["Through its 4 As and 5 Te, Ce shares faces with 5 Ce, edges with 4 Ce, and corners with 8 Ce.", "The crystal lies 28 meV per atom above another structure of this formula, one built by analogy with a form of PrAsTe, in space group Pnma. That structure has a formation energy of −1.413 eV per atom and 27.5 Å³ per atom, and is listed with 12 atoms in its primitive cell. On its own mesh of k-points, that structure's gap is 0.1 eV in r²SCAN+rVV10 (a full calculation may find another magnetic order, and a gap that differs by about 1 eV).", "The relaxed crystal is itself among the listed phases, one built by analogy with a form of UAsTe."]}, "run_times": {"relaxation_and_ground_state": ["The learned potential PET-MAD, first guess at the structure, which DFT may not use (6 atoms): 8 s on 4 vCPUs (AMD EPYC).", "r²SCAN+rVV10 single point, 7 runs (6 atoms): from 10 s (64 k-points, spin-polarised) to 31 s (576 k-points, spin-polarised) on 4 vCPUs (Intel Xeon), summing to 2.1 min.", "r²SCAN+rVV10 single point, 7 runs (12 atoms, spin-polarised): from 11 s to 21 s (both of those: 288 k-points, light settings) on 16 vCPUs, summing to 1.8 min.", "r²SCAN+rVV10 relaxation, 2 runs (spin-polarised): 21 s (6 atoms, 243 k-points, 6 steps) and 28 s (12 atoms, 288 k-points, 5 steps) on 16 vCPUs (Intel Xeon).", "r²SCAN+rVV10 single point with band energies (12 atoms, 288 k-points, bands at 100 k-points, spin-polarised): 30 s on 16 vCPUs (Intel Xeon).", "r²SCAN+rVV10 single point with density of states (12 atoms, 98 k-points, 784-point k-mesh for the density of states, spin-polarised): 13 s on 16 vCPUs (AMD EPYC).", "r²SCAN+rVV10+SOC single point with density of states (12 atoms, 98 k-points, 784-point k-mesh for the density of states): 90 s on 16 vCPUs (Intel Xeon).", "Together these used 86 vCPU-minutes."]}}